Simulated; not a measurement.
{"material": "amorphous SiO₂/largely crystalline HfO₂ with an oxide layer of 50% Be and 50% Sn", "family": "dipole layers between amorphous silica and largely crystalline hafnia", "design": {"dopant": "Sn", "codopant": "Be", "share": 50}, "added_cations_1e14_per_cm2": {"Be": 3.63, "Sn": 3.63}, "method": "Learned potentials made this structure. NEP89 quenched the two films, and PET-MAD relaxed them, and then, with every mass set to 25 u, melted the middle of the stack at 5000 K, held it at 3200 K for 4.5 ps, cooled it to 1400 K in 9 ps and then to 100 K, and relaxed it. r²SCAN at 500 eV (PAW, Γ point, dipole correction) then relaxed it for up to 12 steps, towards 0.12 eV/Å. Atoms tagged 0 stayed where the potentials put them, and those tagged 2 moved as one body. The undoped stacks' and crystalline oxides' values were calculated beforehand in the DFT code, with the same PAW files. A threshold shift is the vacuum step of a blank, which is the same stack with a layer of HfO₂, less this stack's.", "check_against_measurements": "This method missed its check: for six elements, differences between mean shifts were 0.32 V off, where 0.25 was allowed and predicting no change gives 0.44. That supports a large change's direction, and not its size. The other quantities are unchecked. No measured shift was compared for Be. No measured shift was compared for Sn.", "limits": "There is no silicon channel, gate metal or fixed charge, and the layer was put at the interface by hand. The potentials have no explicit long-range electrostatics. PET-MAD's energies favour large dipoles more than r²SCAN's do, so it probably exaggerates differences between layers. The slab's free faces can set its gap. The melt's height is fixed by an assumed volume for each oxide, which the added thickness mostly repeats.", "note": "This is one small glass. Its step scatters from glass to glass by 0.6 to 1.2 V, depending on the layer, so only the mean of many is a prediction. A state's shares are as the DFT code divides it among the atoms, and another division would give other shares.", "zero_of_the_shifts": "The blank only adds HfO₂ to HfO₂, which should shift nothing, yet its vacuum step lies 0.26 ± 0.05 V from that of the stack with no layer, for an unknown cause. So the zero of these shifts is unsure by about that much, and those from the blank were mostly more negative than the measured ones.", "threshold_shift_of_all_cells_V": {"mean": -0.002, "standard_error": 0.074, "cells": 120, "mean_from_the_stack_with_no_layer": 0.257}, "r2SCAN": {"vacuum_step_hafnia_less_silica_eV": -0.458, "slab_gap_eV": 0.896, "highest_filled_state_shares": {"O": 0.93, "Si": 0.0, "Hf": 0.06, "Be": 0.0, "Sn": 0.0}, "lowest_empty_state_shares": {"O": 0.54, "Si": 0.01, "Hf": 0.01, "Be": 0.0, "Sn": 0.43}, "threshold_shift_V": -1.541, "largest_force_left_eV_per_angstrom": 0.234, "dopants": {"Be": {"effective_coordination_number": 3.32, "oxygen_bond_angstrom": 1.587, "share_of_its_oxygens_on_Si": 0.15, "share_of_its_oxygens_on_Hf": 0.77}, "Sn": {"effective_coordination_number": 4.96, "oxygen_bond_angstrom": 2.046, "share_of_its_oxygens_on_Si": 0.19, "share_of_its_oxygens_on_Hf": 0.62}}, "Si_O_Si_bridges": 44, "oxygens_on_one_Si": 8, "O_O_bonds": 0}, "HSE06_on_that_structure": {"vacuum_step_hafnia_less_silica_eV": -0.437, "slab_gap_eV": 1.823}, "structure_from_the_learned_potentials": {"cell_angstrom": [10.5, 10.5, 28.0], "elements": "O O O O Si O O Si O O O Si O O Si O O Si O O O O O O O O O O Si O Si O Si O O Si O Si O O O O Si O Si O O Si O O Si Si Si O O Si O O O O O Si Si O Si Si O Si Si Si O O O O O O O O O O O Hf Hf O Hf Hf O O O O O O O O O O O O O Hf O Hf O Hf O O O Hf O O O O Hf O O O O O Hf O Hf O Hf Hf Hf Hf Hf Hf Hf Hf O O O Hf Hf O O Hf O O O Hf O Hf O O Be O O O Sn Be O O Sn Sn O Be O O O O Be Sn", "tags": "10111101010011110011001101001001100010001001010101010111000000010100100111211111222121211122212122222212121112221111221211211111212212222222111211111111111111111111", "positions_angstrom": [[1.372, 1.92, 9.728], [8.316, 8.392, 5.222], [2.88, 2.706, 11.973], [1.94, 0.294, 11.669], [9.492, 7.972, 15.356], [7.848, 2.37, 11.367], [6.318, 6.711, 5.044], [2.519, 1.606, 10.879], [1.421, 1.264, 5.298], [6.352, 0.732, 9.982], [6.534, 1.057, 5.723], [5.37, 5.598, 5.735], [4.488, 9.328, 10.081], [4.372, 5.146, 9.399], [8.597, 9.062, 11.284], [9.844, 6.626, 14.591], [9.181, 1.003, 5.364], [1.27, 0.757, 8.595], [7.727, 10.245, 11.952], [10.308, 2.94, 12.231], [0.269, 9.429, 5.498], [5.67, 9.144, 5.53], [8.232, 7.593, 11.885], [3.241, 7.432, 8.852], [2.613, 5.385, 7.339], [6.644, 5.96, 10.505], [7.86, 4.992, 7.9], [8.038, 2.604, 7.08], [5.109, 5.585, 10.798], [3.978, 0.631, 5.498], [2.709, 4.539, 5.954], [9.128, 6.247, 9.777], [3.556, 8.042, 10.328], [3.137, 3.019, 6.252], [5.168, 0.045, 7.796], [8.206, 8.943, 8.123], [1.153, 9.841, 9.353], [0.126, 0.5, 5.881], [1.202, 4.577, 5.362], [2.591, 0.856, 7.668], [0.489, 4.259, 14.578], [9.595, 8.329, 7.544], [6.825, 8.054, 5.805], [4.366, 6.979, 11.237], [2.78, 1.459, 6.167], [3.834, 1.286, 9.956], [8.992, 4.563, 5.56], [8.14, 6.184, 11.086], [10.44, 6.802, 5.57], [1.074, 1.85, 14.53], [10.389, 5.257, 6.043], [1.178, 9.554, 10.962], [3.793, 6.082, 8.179], [10.187, 9.306, 11.486], [9.414, 3.696, 9.76], [6.89, 1.083, 11.485], [3.939, 5.173, 5.067], [8.042, 10.459, 7.557], [7.034, 8.044, 7.434], [0.086, 0.824, 7.494], [4.993, 6.322, 7.136], [9.786, 8.22, 5.929], [7.77, 4.099, 6.55], [8.209, 8.988, 9.707], [9.235, 4.966, 8.769], [4.934, 0.235, 9.405], [6.305, 4.276, 5.892], [5.329, 0.082, 6.173], [9.082, 3.428, 11.367], [7.97, 1.132, 6.445], [10.423, 5.112, 7.677], [2.168, 8.28, 11.132], [7.014, 7.085, 19.192], [9.894, 5.306, 17.405], [5.68, 7.112, 22.902], [1.913, 0.043, 19.256], [4.455, 3.629, 19.184], [8.542, 4.882, 11.958], [7.17, 0.545, 18.934], [5.732, 6.243, 14.521], [8.443, 1.861, 21.14], [1.723, 8.858, 22.528], [4.309, 0.109, 21.429], [5.33, 8.427, 17.348], [9.556, 3.611, 21.429], [5.988, 5.304, 18.898], [5.721, 5.355, 20.946], [4.988, 4.581, 12.028], [9.76, 9.408, 14.696], [10.16, 8.011, 16.863], [8.122, 7.107, 22.954], [2.87, 0.108, 22.953], [3.194, 5.359, 21.141], [9.781, 3.589, 19.298], [0.429, 7.11, 22.9], [7.444, 5.31, 17.42], [5.68, 3.608, 22.904], [0.472, 8.857, 20.943], [2.871, 3.608, 22.956], [1.722, 5.358, 22.528], [8.121, 0.108, 22.953], [6.975, 8.857, 22.53], [5.025, 5.394, 17.062], [1.723, 1.856, 22.529], [5.992, 3.035, 14.44], [0.471, 5.359, 20.942], [4.421, 6.772, 19.295], [0.69, 9.139, 18.61], [1.826, 7.333, 18.44], [3.193, 1.86, 21.14], [8.445, 8.858, 21.139], [8.442, 5.36, 21.138], [0.778, 5.346, 18.822], [8.51, 0.992, 16.807], [9.919, 7.089, 19.355], [6.524, 2.683, 16.879], [8.121, 3.61, 22.956], [5.721, 1.85, 20.946], [6.267, 9.149, 18.964], [0.47, 1.85, 20.944], [5.792, 1.969, 18.822], [0.682, 0.003, 17.093], [6.973, 1.857, 22.53], [10.157, 0.719, 15.498], [6.413, 4.668, 15.618], [8.687, 3.575, 17.587], [0.972, 1.723, 18.736], [5.874, 8.19, 15.502], [4.308, 3.61, 21.433], [7.047, 1.357, 15.29], [2.871, 7.108, 22.954], [5.721, 8.856, 20.946], [4.768, 0.162, 19.289], [9.559, 0.109, 21.427], [6.974, 5.358, 22.531], [3.193, 8.858, 21.139], [0.43, 3.61, 22.898], [4.308, 7.11, 21.43], [5.681, 0.11, 22.902], [0.43, 0.109, 22.9], [9.788, 0.211, 19.232], [8.573, 7.056, 17.853], [2.715, 2.362, 17.348], [9.559, 7.109, 21.427], [7.837, 7.701, 15.806], [0.042, 2.627, 16.963], [8.506, 0.111, 18.213], [5.619, 1.358, 12.456], [2.36, 4.984, 17.328], [3.438, 3.922, 14.584], [3.522, 6.137, 13.97], [3.028, 3.614, 18.337], [6.119, 10.088, 15.072], [3.712, 7.513, 15.619], [1.795, 3.333, 15.835], [3.525, 6.79, 17.492], [8.657, 1.468, 14.298], [9.708, 5.131, 14.9], [8.389, 4.313, 15.396], [1.79, 3.588, 19.306], [7.119, 3.524, 19.165], [8.107, 9.055, 18.092], [0.377, 2.985, 13.622], [4.52, 2.958, 13.066]]}, "structure_after_r2SCAN": {"cell_angstrom": [10.5, 10.5, 28.0], "elements": "O O O O Si O O Si O O O Si O O Si O O Si O O O O O O O O O O Si O Si O Si O O Si O Si O O O O Si O Si O O Si O O Si Si Si O O Si O O O O O Si Si O Si Si O Si Si Si O O O O O O O O O O O Hf Hf O Hf Hf O O O O O O O O O O O O O Hf O Hf O Hf O O O Hf O O O O Hf O O O O O Hf O Hf O Hf Hf Hf Hf Hf Hf Hf Hf O O O Hf Hf O O Hf O O O Hf O Hf O O Be O O O Sn Be O O Sn Sn O Be O O O O Be Sn", "tags": "10111101010011110011001101001001100010001001010101010111000000010100100111211111222121211122212122222212121112221111221211211111212212222222111211111111111111111111", "positions_angstrom": [[1.401, 1.93, 9.715], [8.316, 8.392, 5.222], [2.981, 2.708, 11.927], [1.951, 0.312, 11.655], [9.813, 8.042, 15.074], [7.921, 2.336, 11.36], [6.318, 6.711, 5.044], [2.547, 1.602, 10.848], [1.421, 1.264, 5.298], [6.418, 0.733, 9.912], [6.534, 1.057, 5.723], [5.37, 5.598, 5.735], [4.546, 9.335, 10.102], [4.373, 5.169, 9.434], [8.628, 9.017, 11.266], [10.236, 6.722, 14.308], [9.181, 1.003, 5.364], [1.27, 0.757, 8.595], [7.766, 10.209, 11.924], [10.475, 2.969, 12.071], [0.269, 9.429, 5.498], [5.67, 9.144, 5.53], [8.245, 7.565, 11.901], [3.284, 7.43, 8.892], [2.613, 5.385, 7.339], [6.658, 5.918, 10.567], [7.86, 4.992, 7.9], [8.038, 2.604, 7.08], [5.108, 5.668, 10.785], [3.978, 0.631, 5.498], [2.709, 4.539, 5.954], [9.135, 6.236, 9.792], [3.576, 8.088, 10.345], [3.137, 3.019, 6.252], [5.168, 0.045, 7.796], [8.206, 8.943, 8.123], [1.175, 9.843, 9.354], [0.126, 0.5, 5.881], [1.202, 4.577, 5.362], [2.591, 0.856, 7.668], [0.821, 4.355, 14.31], [9.595, 8.329, 7.544], [6.825, 8.054, 5.805], [4.373, 7.034, 11.328], [2.78, 1.459, 6.167], [3.876, 1.282, 9.948], [8.992, 4.563, 5.56], [8.18, 6.15, 11.11], [10.44, 6.802, 5.57], [1.361, 1.933, 14.32], [10.389, 5.257, 6.043], [1.195, 9.56, 10.958], [3.793, 6.082, 8.179], [10.208, 9.272, 11.45], [9.406, 3.675, 9.718], [6.981, 1.039, 11.402], [3.939, 5.173, 5.067], [8.042, 10.459, 7.557], [7.034, 8.044, 7.434], [0.086, 0.824, 7.494], [4.993, 6.322, 7.136], [9.786, 8.22, 5.929], [7.77, 4.099, 6.55], [8.201, 8.947, 9.708], [9.235, 4.966, 8.769], [4.975, 0.238, 9.391], [6.305, 4.276, 5.892], [5.329, 0.082, 6.173], [9.158, 3.402, 11.326], [7.97, 1.132, 6.445], [10.423, 5.112, 7.677], [2.197, 8.303, 11.148], [7.224, 7.138, 18.874], [10.207, 5.372, 17.099], [5.901, 7.18, 22.594], [2.175, 0.076, 19.028], [4.709, 3.702, 18.833], [8.583, 4.833, 11.951], [7.398, 0.563, 18.64], [6.161, 6.241, 14.114], [8.664, 1.929, 20.832], [1.944, 8.926, 22.22], [4.53, 0.177, 21.121], [5.402, 8.434, 16.923], [9.777, 3.679, 21.121], [6.222, 5.362, 18.605], [5.942, 5.423, 20.638], [4.824, 4.751, 12.12], [10.065, 9.466, 14.389], [10.385, 8.13, 16.605], [8.343, 7.175, 22.646], [3.091, 0.176, 22.645], [3.415, 5.427, 20.833], [10.033, 3.721, 19.025], [0.65, 7.178, 22.592], [7.728, 5.362, 17.147], [5.901, 3.676, 22.596], [0.693, 8.925, 20.635], [3.091, 3.676, 22.648], [1.943, 5.426, 22.22], [8.342, 0.176, 22.645], [7.196, 8.925, 22.222], [5.322, 5.526, 16.624], [1.944, 1.924, 22.221], [6.196, 3.071, 14.178], [0.692, 5.427, 20.634], [4.663, 6.836, 18.945], [0.959, 9.167, 18.358], [2.107, 7.395, 18.062], [3.414, 1.928, 20.832], [8.666, 8.926, 20.831], [8.663, 5.427, 20.83], [1.059, 5.412, 18.555], [8.756, 0.863, 16.485], [10.191, 7.179, 19.034], [6.937, 2.791, 16.555], [8.342, 3.678, 22.648], [5.942, 1.918, 20.638], [6.394, 9.182, 18.637], [0.691, 1.918, 20.636], [6.073, 2.011, 18.577], [1.008, 0.07, 16.834], [7.194, 1.925, 22.222], [10.453, 0.74, 15.268], [6.846, 4.644, 15.371], [8.99, 3.666, 17.367], [1.242, 1.705, 18.499], [6.242, 8.227, 15.174], [4.529, 3.678, 21.125], [7.381, 1.36, 15.046], [3.091, 7.176, 22.646], [5.942, 8.924, 20.638], [4.988, 0.222, 18.935], [9.78, 0.177, 21.119], [7.194, 5.426, 22.223], [3.414, 8.926, 20.831], [0.651, 3.678, 22.59], [4.529, 7.178, 21.122], [5.902, 0.178, 22.594], [0.65, 0.177, 22.592], [10.012, 0.22, 18.899], [8.819, 7.124, 17.587], [2.992, 2.408, 17.047], [9.78, 7.177, 21.119], [8.145, 7.713, 15.455], [0.24, 2.635, 16.703], [8.711, 0.085, 17.915], [5.673, 1.262, 12.346], [2.637, 5.039, 17.015], [3.634, 4.016, 14.36], [4.224, 5.843, 13.878], [3.295, 3.635, 18.057], [6.456, 10.081, 14.759], [3.894, 7.394, 15.017], [1.939, 3.412, 15.688], [3.795, 6.839, 17.142], [8.956, 1.582, 14.058], [10.071, 5.243, 14.648], [8.757, 4.429, 15.072], [2.034, 3.636, 18.98], [7.361, 3.594, 18.882], [8.201, 9.07, 17.71], [0.645, 3.043, 13.415], [4.663, 2.85, 12.938]]}, "run_times": ["melt and quench of 2 cells with the learned potential PET-MAD, 64 runs (164 atoms): 2,167 to 7,486 s each on 4 vCPUs (AMD EPYC, Intel Xeon).", "r²SCAN relaxation, 128 runs (164 atoms): 135 to 988 s each on 16 vCPUs (AMD EPYC, Intel Xeon).", "HSE06 single point, 4 runs (164 atoms): 730 to 1,393 s each on 16 vCPUs (AMD EPYC, Intel Xeon)."]}